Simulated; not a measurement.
{"formula": "C8H16Ag2N8Pt", "space_group": "P-1", "property": "Bader charges", "method": {"name": "r²SCAN+rVV10, with Bader's analysis of the density", "program": "our DFT code", "known_error": "In our tests on over 100 crystals, our DFT code's and VASP's mean charges of an element differed by 0.01 e in the median, and by about 0.3 e at most, in perchlorates, where our DFT code's match a calculation with all the electrons."}, "notes": ["Sites are numbered by element in the order of the structure's list, and are given only where an element's atoms differ by 0.05 e or more.", "A Bader charge is not an oxidation state: in a salt it's usually smaller, and in an alloy it also counts how the atoms share the space.", "Our own script averages the atoms' charges, and gives any maximum of the density on a bond between two like atoms of a non-metal or metalloid to those atoms.", "The values leave out spin–orbit coupling.", "The remaining notes are on the crystal's structure and ground state.", "In a crystal of molecules, the gap in r²SCAN+rVV10 was typically 35 to 45% narrower than by G₀W₀ in our tests.", "With spin–orbit coupling a gap in r²SCAN+rVV10 is usually too narrow, so it needn't be nearer the real one than the gap without."], "values": {"mean_charges_e": {"Ag": 0.48, "Pt": 0.67, "C": 0.55, "N": -1.27, "H": 0.26}, "charges_of_unlike_sites_e": {"C1": 0.8, "C2": 0.8, "C3": 0.32, "C4": 0.3, "N1": -1.46, "N2": -1.45, "N3": -1.1, "N4": -1.06, "H1": 0.06, "H2": 0.46, "H3": 0.45, "H4": 0.04, "H5": 0.04, "H6": 0.45, "H7": 0.07, "H8": 0.48}, "mean_basin_volumes_Å3": {"Ag": 25.0, "Pt": 19.3, "C": 10.1, "N": 16.6, "H": 4.7}}, "structure": {"cell": {"a": 6.264, "b": 6.914, "c": 8.803, "alpha": 88.63, "beta": 78.92, "gamma": 73.83}, "sites": [["Ag", "1a", 0, 0, 0], ["Ag", "1g", 0, 0.5, 0.5], ["Pt", "1d", 0.5, 0, 0], ["C", "2i", 0.093, 0.7192, 0.0879], ["C", "2i", 0.1599, 0.6632, 0.6053], ["C", "2i", 0.345, 0.9906, 0.3304], ["C", "2i", 0.4549, 0.1937, 0.7051], ["N", "2i", 0.1609, 0.561, 0.1375], ["N", "2i", 0.2503, 0.7506, 0.6709], ["N", "2i", 0.3864, 0.1414, 0.2142], ["N", "2i", 0.4274, 0.2543, 0.8705], ["H", "2i", 0.1883, 0.9564, 0.3203], ["H", "2i", 0.2471, 0.2619, 0.2166], ["H", "2i", 0.2687, 0.3468, 0.9095], ["H", "2i", 0.2996, 0.1583, 0.6924], ["H", "2i", 0.3242, 0.0503, 0.4476], ["H", "2i", 0.4616, 0.6648, 0.1204], ["H", "2i", 0.4775, 0.3169, 0.6301], ["H", "2i", 0.5118, 0.1969, 0.2411]], "relaxed_in": "r²SCAN+rVV10", "starting_structure": "a measured one from the Crystallography Open Database"}, "ground_state": {"method": "r²SCAN+rVV10", "program": "our DFT code", "energy_above_hull_meV_per_atom": 204, "magnetic_order": "none"}, "run_times": {"this_property": ["Our DFT code, r²SCAN+rVV10 single point with Bader charges (35 atoms, 120 k-points): 23 s on 16 vCPUs (AMD EPYC)."]}}